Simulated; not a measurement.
{"formula": "Ce3CI5", "space_group": "P-1", "property": "magnetic ground state among collinear orders", "method": {"name": "r²SCAN+U (U = 1 eV on Ce)", "program": "dft", "known_error": "On oxides and halides of Ce and uranium we have tested it on only two measured magnets, which are too few to give its error."}, "notes": ["The moments are spins alone, and a site's is that within a sphere whose radius is about 0.4 of its atom's shortest bond.", "A label such as Ce1 counts that element's sites, in the structure's order.", "The values with spin–orbit coupling rest on a further run, with no atom moved and the spins started along c. All the others leave it out. A small change in Ce's spin doesn't show that the coupling matters little.", "The electrons with a U may settle in several states, and this is the lowest that a search found in this cell. The moment on Ce is the spin alone, without the orbital moment, which opposes the spin and is usually larger.", "In our tests on UO₂, CeO₂ and CeF₃, the gap in r²SCAN+U was about 1 to 3 eV too narrow (against the measured gaps in Chen and Kaltsoyannis, J. Phys. Chem. C 126, 11426, 2022; Lukens et al., Chemical Science, 2023; and Itoh et al., Journal of Luminescence, 2009)."], "caution": "Some of these results are doubtful; see the notes after them.", "values": {"magnetic_order": "antiferromagnetic", "kind_of_order_is_decided_in_this_method": false, "net_moment_μB_per_formula_unit": 0.0, "site_moments_μB": {"Ce1": [1.03, -1.03], "Ce2": [1.03, -1.03], "Ce3": [0.96, -0.96]}, "with_spin_orbit": {"sizes_of_spin_moments_μB": {"Ce": 1.0}}, "without_it_on_the_same_k_points": {"sizes_of_spin_moments_μB": {"Ce": 1.01}}, "list_of_orders": [{"order": "spins opposed in none of the Ce1–Ce2 pairs at 3.61 Å, all at 3.65 Å, none of the Ce1–Ce3 pairs at 3.93 Å, none of the Ce3–Ce3 pairs at 4.76 Å, none of the Ce2–Ce2 pairs at 5.22 Å, all of the Ce1–Ce2 pairs at 6.64 Å, all of the Ce2–Ce3 pairs at 6.67 Å and all of the Ce1–Ce2 pairs at 6.68 Å", "energy_meV_per_magnetic_atom": -9.5}, {"order": "spins opposed in none of the Ce1–Ce2 pairs at 3.61 Å, all at 3.65 Å, none of the Ce1–Ce3 pairs at 3.93 Å, all of the Ce3–Ce3 pairs at 4.76 Å, none of the Ce2–Ce2 pairs at 5.22 Å, all of the Ce1–Ce2 pairs at 6.64 Å, all of the Ce2–Ce3 pairs at 6.67 Å and none of the Ce1–Ce2 pairs at 6.68 Å", "energy_meV_per_magnetic_atom": -9.4}, {"order": "spins opposed in none of the Ce1–Ce2 pairs at 3.61 Å, all at 3.65 Å, none of the Ce1–Ce3 pairs at 3.93 Å, none of the Ce3–Ce3 pairs at 4.76 Å, all of the Ce2–Ce2 pairs at 5.22 Å, all of the Ce1–Ce2 pairs at 6.64 Å, none of the Ce2–Ce3 pairs at 6.67 Å and all of the Ce1–Ce2 pairs at 6.68 Å", "energy_meV_per_magnetic_atom": -9.4}, {"order": "the ground state's order (spins opposed in none of the Ce1–Ce2 pairs at 3.61 Å, all at 3.65 Å, all of the Ce1–Ce3 pairs at 3.93 Å, all of the Ce3–Ce3 pairs at 4.76 Å, all of the Ce2–Ce2 pairs at 5.22 Å, all of the Ce1–Ce2 pairs at 6.64 Å, all of the Ce2–Ce3 pairs at 6.67 Å and none of the Ce1–Ce2 pairs at 6.68 Å)", "energy_meV_per_magnetic_atom": -9.3}, {"order": "parallel spins", "energy_meV_per_magnetic_atom": 0}]}, "structure": {"cell": {"a": 8.004, "b": 9.737, "c": 9.811, "alpha": 107.45, "beta": 97, "gamma": 104.77}, "sites": [["Ce", "2i", 0.0301, 0.2313, 0.424], ["Ce", "2i", 0.1071, 0.5423, 0.2756], ["Ce", "2i", 0.3758, 0.6364, 0.6833], ["C", "2i", 0.0874, 0.5305, 0.5416], ["I", "2i", 0.0891, 0.8744, 0.3164], ["I", "2i", 0.19, 0.2314, 0.1414], ["I", "2i", 0.2575, 0.587, 0.9667], ["I", "2i", 0.3487, 0.9628, 0.7774], ["I", "2i", 0.4558, 0.3075, 0.5925]], "relaxed_in": "r²SCAN+U (U = 1 eV on Ce)", "starting_structure": "a calculated one from the Materials Project"}, "ground_state": {"method": "r²SCAN+U", "program": "dft", "energy_above_hull_meV_per_atom": 0}, "notes_on_the_results": {"notes": ["By their coarse meshes of k-points, the list's energies can be several meV off.", "One compound that might be among its lowest competing phases, Ce₁₀C₄I₁₅ (structure by analogy, space group P-1, with 29 atoms in its primitive cell), went uncalculated, so the energy above the hull may be too low.", "The magnetic order is undecided, since the lowest states are too close to rank with confidence. One of them has a net moment of 1.0 μB per formula unit, and the values are for another. Spins are parallel out to 3.59 Å, and opposed in all of the Ce1–Ce2 pairs at 3.68 Å and in all of the Ce1–Ce3 pairs at 3.93 Å. The spins form alternating (1 0 −1) layers, 1.2 to 2.2 Å apart. The pairs that I bridges at over 140° are Ce–I–Ce at 6.63 Å (168°), all opposed; and Ce–I–Ce at 6.67 Å (165 to 177°), half opposed.", "This is the lowest state found from 42 collinear starts. The list's distances and energies, per Ce, are from rougher runs with fewer k-points, on the structure relaxed from parallel spins. With the two compared states relaxed and with the full k-points, this state lies 9.9 meV per Ce below parallel spins. The order that is lowest in the list has no final run to set against this one, so the pattern of the opposed spins is in doubt. The gap depends on the order: in r²SCAN+U and on the same k-points, another state, with a net moment of 1.0 μB per formula unit, has a gap that is 0.08 eV narrower. The list leaves out further states, from −9.4 up. In the list, the state at 0 is a metal."]}}